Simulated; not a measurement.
{"formula": "Ba2HfTe2S2", "space_group": "I4/mmm", "property": "surface energy and band edges", "of": {"face": "(2 1 0)", "termination": "Ba2HfTe2S2, with Ba2HfTe2S2 at 1.12 Å beneath it as cut"}, "method": {"name": "r²SCAN+rVV10 on a slab, with HSE06 for the band edges that are marked so", "program": "dft", "known_error": "In our tests on ten faces, ionisation energies were on average 0.4 eV off in HSE06 and 0.8 in r²SCAN, and up to 1.1 and 1.7 too low (MgO), and seven faces' affinities 0.3 and 0.4 eV off on average, and up to 0.9 and 1.2; the surface energy is untested."}, "notes": ["The cut breaks 8.2 Ba–Te (3.59 Å), 6.2 Ba–S (3.38 Å) and 3.1 Hf–S (2.50 Å) bonds per nm², for the two new faces together.", "The slab is bare and stoichiometric. A learned potential (PET-OMat) chose its cut and starting positions, from which r²SCAN+rVV10 relaxed it, with its middle held. A reconstruction may have been missed.", "The remaining notes are on the crystal's structure and ground state.", "The ground state's two gaps alone don't show whether spin–orbit coupling has inverted the bands.", "With spin–orbit coupling a gap in r²SCAN+rVV10 is usually too narrow, unless the bands are inverted, so it needn't be nearer the real one than the gap without."], "caution": "Some of these results are doubtful; see the notes after them.", "values": {"surface_energy_J_per_m2": 0.72, "ionisation_energy_eV": 4.76, "electron_affinity_eV": 4.31, "ionisation_energy_hse06_eV": 4.96, "electron_affinity_hse06_eV": 4.15, "gap_at_face_eV": 0.45, "tensile_surface_stress_averaged_over_directions_N_per_m": 0.4, "outer_atoms_move_out_from_slab_middle_A": {"Te": 0.48, "Ba": -0.36, "Hf": -0.25, "S": -0.13}}, "structure": {"cell": {"a": 4.995, "c": 17.385}, "sites": [["Ba", "4e", 0, 0, 0.3689], ["Hf", "2a", 0, 0, 0], ["Te", "4e", 0, 0, 0.1674], ["S", "4c", 0, 0.5, 0]], "relaxed_in": "r²SCAN+rVV10", "starting_structure": "a guess, made by putting other elements into another crystal's structure, and relaxing or resizing it with learned potentials", "slab": {"atoms": 105, "thickness_A": 16.8, "surface_cell": {"a": 11.17, "b": 17.39, "gamma": 90.0}}}, "ground_state": {"method": "r²SCAN+rVV10", "program": "dft", "energy_above_hull_meV_per_atom": 0, "magnetic_order": "none"}, "notes_on_the_results": {"notes": ["The values leave out spin–orbit coupling, which takes the crystal's gap from 0.45 to 0.23 eV, and can move both band edges. If it inverts the bands, the real face may have states that cross the gap.", "The remaining notes are on the crystal's structure and ground state.", "In r²SCAN+rVV10, a gap as narrow as this crystal's is often half the real one, or less."]}, "run_times": {"this_property": ["The learned potential PET-OMat, first guess at the structure, which DFT may not use (7 atoms): 9 s on 4 vCPUs (AMD EPYC).", "The learned potential PET-OMat, screening and relaxations of candidate slabs, 3 runs (at most 128 atoms): from 32 s (1 face) to 2.1 min (13 faces) on 16 vCPUs, summing to 3.1 min.", "r²SCAN+rVV10 relaxation in a fixed cell, 6 runs (cell with vacuum): from 11 s (14 atoms, 25 k-points, 4 steps) to 2.3 min (105 atoms, 4 k-points, 6 steps) on 16 vCPUs (AMD EPYC), summing to 6.5 min.", "r²SCAN+rVV10 single point, 5 runs: from 10 s (7 atoms, 144 k-points) to 36 s (35 atoms, 4 k-points, cell with vacuum) on 4 vCPUs, summing to 1.9 min.", "r²SCAN+rVV10 single point, 7 runs: from 11 s (7 atoms, 186 k-points) to 2.1 min (105 atoms, 6 k-points, cell with vacuum) on 16 vCPUs (AMD EPYC), summing to 5.6 min.", "r²SCAN+rVV10 single point with band energies, 3 runs (cell with vacuum): from 20 s (21 atoms, 36 k-points, bands at 17 k-points) to 4.7 min (105 atoms, 6 k-points, bands at 12 k-points) on 16 vCPUs (AMD EPYC), summing to 7.2 min.", "r²SCAN+rVV10 single point with band energies, 2 runs (7 atoms, bands at 1 k-point): 7 s (64 k-points) and 8 s (147 k-points) on 4 vCPUs (Intel Xeon).", "HSE06 single point with band energies (7 atoms, 64 k-points, bands at 1 k-point): 22 s on 16 vCPUs (AMD EPYC).", "HSE06 single point, 3 runs (cell with vacuum): from 29 s (14 atoms, 16 k-points) to 4.7 min (70 atoms, 2 k-points) on 16 vCPUs (AMD EPYC), summing to 6.7 min.", "Together these used 8.0 vCPU-hours.", "These runs were for 3 cuts of its faces together."]}}